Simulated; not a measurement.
{"formula": "SrAgVO4", "space_group": "P2_1/m", "property": "refractive index and optical absorption", "method": {"name": "r²SCAN by independent particles, moved to HSE06's gap, without excitons, local fields, phonons or spin–orbit coupling", "program": "dft", "known_error": "In our tests on 54 crystals with direct gaps over 1.2 eV, it missed the refractive index measured below the gap by 3% on average, while Abbe numbers were about a quarter too high, and absorption near the edge was often only half the measured."}, "notes": ["The onsets share the error of HSE06's gap. In our tests on 35 oxides of early transition metals to which it gave over 4 eV, HSE06's gap was always wider than the measured one, mostly an edge of absorption, by 1.0 eV on average.", "The remaining notes are on the crystal's structure and ground state.", "r²SCAN puts Cu's and Ag's filled d levels too high, so such a compound's gap is typically 0.8 to 1.5 eV too narrow, and can close."], "values": {"refractive_index_at_long_wavelengths": 1.99, "electronic_permittivity": 3.96, "refractive_index_at_589_nm": 2.04, "refractive_index_at_589_nm_by_polarisation": {"at 50° from a": 2.02, "along b": 2.03, "at 26° from c": 2.09}, "birefringence_at_long_wavelengths": 0.058, "birefringence_at_589_nm": 0.066, "abbe_number": 25, "onset_of_direct_absorption_at_1_per_μm_eV": 4.27, "onset_above_band_gap_eV": 0.24, "onset_of_direct_absorption_at_10_per_μm_eV": 4.55, "direct_absorption_at_589_nm_per_μm": 0, "efficiency_of_an_ideal_solar_cell_0.5_μm_thick_by_direct_absorption_percent": 0.0}, "structure": {"cell": {"a": 5.577, "b": 5.825, "c": 7.035, "beta": 113.17}, "sites": [["Ag", "2e", 0.0953, 0.25, 0.4869], ["Sr", "2e", 0.2945, 0.25, 0.0609], ["V", "2e", 0.7223, 0.25, 0.6839], ["O", "2e", 0.4956, 0.25, 0.7967], ["O", "2e", 0.6076, 0.25, 0.4219], ["O", "4f", 0.0729, 0.5194, 0.2211]], "relaxed_in": "r²SCAN", "starting_structure": "a calculated one from the Alexandria database"}, "ground_state": {"method": "r²SCAN", "program": "dft", "energy_above_hull_meV_per_atom": 66, "magnetic_order": "none"}, "notes_on_the_results": {"notes": ["Every transition is moved up by 1.13 eV, which makes the least direct gap 4.03 eV, as in HSE06. That is also its band gap.", "The transition across r²SCAN's least direct gap, at Γ, is forbidden or nearly so: its Kane energy 2|p|²/m is under 0.01 eV. The first transition at that point whose mean Kane energy is 1 eV or more lies 2.23 eV higher.", "Some polarisation reaches 1 per μm at 4.21 eV, and at 4.49 eV all of them do, a spread of 0.28 eV. The first polarisation lies along b and the last nearly perpendicular to the ab plane, 90° apart.", "Up to 11 eV, the mean ε₂, smoothed by 0.1 eV, has peaks of 2.4 at 4.8 eV, 3.9 at 6.1 eV and 7.0 at 8.8 eV."]}, "run_times": {"this_property": ["HSE06 single point with band energies (14 atoms, 48 k-points, bands at 6 k-points): 20 s on 16 vCPUs (AMD EPYC).", "r²SCAN single point with independent-particle optics (14 atoms, 80 k-points, 131 bands, k·p interpolation between the k-points): 80 s on 4 vCPUs (AMD EPYC).", "r²SCAN single point with independent-particle optics (14 atoms, 80 k-points, 1 k-point for the optics, 43 empty bands): 23 s on 4 vCPUs (AMD EPYC).", "Together these used 12 vCPU-minutes."]}}